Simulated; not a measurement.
{"formula": "Ca2NbO4", "space_group": "Pbam", "property": "refractive index and optical absorption", "method": {"name": "r²SCAN by independent particles, moved to HSE06's gap, without excitons, local fields, phonons or spin–orbit coupling", "program": "dft", "known_error": "In our tests on 54 crystals with direct gaps over 1.2 eV, it missed the refractive index measured below the gap by 3% on average, while Abbe numbers were about a quarter too high, and absorption near the edge was often only half the measured."}, "notes": ["The onsets share the error of HSE06's gap. In our tests on 150 semiconductors to which it gave 1 to 4 eV, HSE06 missed the measured gap by 0.3 eV on average, and was up to about 1 eV too narrow in ionic ones.", "Coordinates of k are in the reciprocal axes of the conventional cell."], "caution": "Some of these results are doubtful; see the notes after them.", "structure": {"cell": {"a": 5.793, "b": 9.715, "c": 6.298}, "sites": [["Ca", "4g", 0.078, 0.6792, 0], ["Ca", "4h", 0.0735, 0.6749, 0.5], ["Nb", "4e", 0, 0, 0.2292], ["O", "4g", 0.2463, 0.4497, 0], ["O", "4h", 0.2258, 0.955, 0.5], ["O", "8i", 0.1234, 0.1893, 0.2467]], "relaxed_in": "r²SCAN", "starting_structure": "a calculated one from the Alexandria database"}, "values": {"refractive_index_at_long_wavelengths": 2.2, "electronic_permittivity": 4.88, "refractive_index_at_589_nm": 2.32, "refractive_index_at_589_nm_by_polarisation": {"along a": 2.09, "along b": 2.08, "along c": 2.79}, "birefringence_at_long_wavelengths": 0.457, "birefringence_at_589_nm": 0.71, "abbe_number": null, "onset_of_direct_absorption_at_1_per_μm_eV": 1.9, "onset_above_band_gap_eV": 0.04, "onset_of_direct_absorption_at_10_per_μm_eV": 3.21, "direct_absorption_at_589_nm_per_μm": 2.0, "efficiency_of_an_ideal_solar_cell_0.5_μm_thick_by_direct_absorption_percent": 14.9}, "ground_state": {"method": "r²SCAN", "program": "dft", "energy_above_hull_meV_per_atom": 71, "magnetic_order": "none"}, "notes_on_the_results": {"notes": ["Every transition is moved up by 0.91 eV, which makes the least direct gap 1.89 eV, as in HSE06. The band gap in HSE06 is 1.87 eV, and without phonons nothing is absorbed between the two.", "The transition across r²SCAN's least direct gap, at a point near k = (0.44, 0, 0.5), is weak: its Kane energy 2|p|²/m is 0.01 eV, as a mean over polarisations (0.03 along a, 0.00 along b and 0.00 along c). That is summed over the 2 transitions within about 0.03 eV of the lowest. The first transition at that point whose mean Kane energy is 1 eV or more lies 1.34 eV higher.", "Some polarisation reaches 1 per μm at 1.89 eV, and at 2.04 eV all of them do, a spread of 0.15 eV. By axis, it is first reached at 1.89 eV along a, 2.04 eV along b and 1.93 eV along c.", "Up to 9 eV, the mean ε₂, smoothed by 0.1 eV, has peaks of 0.34 at 2.1 eV, 13 at 3.3 eV, 4.6 at 6.3 eV and 5.2 at 7.4 eV.", "Light of 589 nm lies above the direct gap, so the index there is the real part of a complex one, which we haven't tested and which can change fast with the wavelength. The mean index rises by 0.0658 from 656 to 486 nm, for an Abbe number of 20.0, which doesn't count, since the crystal absorbs at or near those wavelengths.", "The mean indices, the absorption, its onsets and the efficiency are from n and k averaged over the three principal polarisations, whose permittivities are the eigenvalues of the complex tensor. The electronic permittivity is the mean of those eigenvalues in the static limit, and so needn't be the mean index squared. At 589 nm the three polarisations have indices of 2.08, 2.09 and 2.79, and coefficients 4πk/λ of 0.92, 3.5 and 1.7 per μm. Where the polarisations differ much, a real film or powder can be far from their mean, depending on its grains' size and orientation.", "Sunlight (AM1.5G) offers 17.8 mA/cm² above the band gap of 1.87 eV, of which a film 500 nm thick on a mirror, with no reflection at its front, absorbs 10.4. With only the radiative loss of a perfect absorber with that gap, a film's efficiency would be 14.9%.", "At photon energies where a polarisation has a negative ε₁ and an ε₂ under 0.05, it reflects light and hardly absorbs it, so its k counts as zero in the absorption, the onsets and the efficiency.", "The remaining notes are on the crystal's structure and ground state.", "The crystal's relaxation began in space group Pbam with 14 atoms in the primitive cell, and didn't keep that symmetry.", "At its size, the gap in r²SCAN is typically 20 to 40% too narrow, by our tests, and can be under half the real one."]}, "run_times": {"this_property": ["HSE06 single point with band energies (28 atoms, 75 k-points, bands at 12 k-points): 2.9 min on 16 vCPUs (Intel Xeon).", "HSE06 single point with band energies (28 atoms, 75 k-points, bands at 12 k-points): 15 min on 16 vCPUs (Intel Xeon).", "r²SCAN single point with independent-particle optics, 2 runs (28 atoms, 90 k-points): 58 s (1 k-point for the optics, 96 empty bands) and 26 min (139 empty bands, k·p interpolation between the k-points) on 4 vCPUs (Intel Xeon).", "Together these used 6.7 vCPU-hours."]}}